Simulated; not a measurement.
{"formula": "CsAuAl2Br8", "space_group": "R-3", "property": "effective masses", "method": {"name": "r²SCAN+rVV10 without spin–orbit coupling or phonons, as the bare bands' conductivity masses, averaged over each edge's carriers at 300 K", "program": "The DFT code and BoltzTraP2 26.3.1", "known_error": "We have no test on bands as narrow as its holes', whose masses depend strongly on the functional, and whose real carriers often hop as small polarons, while in our tests the electrons' masses of 12 semiconductors were 8% off HSE06's."}, "notes": ["A carrier's mass is the harmonic mean over directions.", "The distance to the next band is the least at one k-point, among the states within 0.1 eV of the edge.", "Spin–orbit coupling on its heavy atoms can change the masses markedly.", "Coordinates of k are in the reciprocal axes of the conventional cell.", "The remaining notes are on the crystal's structure and ground state.", "In our tests on compounds of Rh, Ir, Pd, Pt or Au with oxygen or a halogen, the gap in r²SCAN+rVV10 was typically 30 to 50% narrower than HSE06's, which may itself be too wide.", "With spin–orbit coupling a gap in r²SCAN+rVV10 is usually too narrow, so it needn't be nearer the real one than the gap without."], "values": {"electron_mass_mₑ": 0.56, "electron_masses_by_direction_mₑ": {"in the ab plane": 0.49, "along c": 0.81}, "electron_density_of_states_mass_mₑ": 0.54, "effective_density_of_conduction_states_at_300_K_per_cm3": 9.9e+18, "conduction_bottom_at": "Γ", "distance_to_the_next_conduction_band_eV": 2.04, "hole_mass_mₑ": 4.6, "hole_masses_by_direction_mₑ": {"in the ab plane": 3.4, "along c": 18}, "hole_density_of_states_mass_mₑ": 8.0, "effective_density_of_valence_states_at_300_K_per_cm3": 5.6e+20, "valence_top_at": "zone-boundary point k = (0.5, 0, 0.5)", "distance_to_the_next_valence_band_eV": 0.01}, "structure": {"cell": {"a": 6.714, "c": 28.776}, "sites": [["Cs", "3a", 0, 0, 0], ["Au", "3b", 0, 0, 0.5], ["Al", "6c", 0, 0, 0.2495], ["Br", "6c", 0, 0, 0.3297], ["Br", "18f", 0.0144, 0.335, 0.7756]], "relaxed_in": "r²SCAN+rVV10", "starting_structure": "a calculated one from the Alexandria database"}, "ground_state": {"method": "r²SCAN+rVV10", "program": "dft", "energy_above_hull_meV_per_atom": 54, "magnetic_order": "none"}, "run_times": {"this_property": ["r²SCAN+rVV10 single point with band energies, 5 runs (12 atoms, 32 k-points): from 5 s (bands at 219 k-points) to 17 s (bands at 320 k-points) on 16 vCPUs, summing to 48 s.", "BoltzTraP2, band interpolation and Boltzmann transport (12 atoms, 3 bands, 475 irreducible k-points): 4 s on 4 vCPUs (Intel Xeon).", "Together these used 13 vCPU-minutes."]}}